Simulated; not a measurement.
{"property": "capture of carriers at a defect's level", "host": "4H-SiC", "formula": "SiC", "space_group": "P6_3mc", "defect": "a vacancy of C next to a vacancy of C", "symbol": "v_C–v_C", "level": "(-1/-2)", "lies_on": "the quasi-cubic site of C and the quasi-cubic site of C", "series": ["Capture at the levels of v_C–v_C in 4H-SiC", "Capture at the (-1/-2) level of v_C in 4H-SiC, alone and with a neighbouring defect"], "method": "Every value is calculated by DFT, and not measured, in our plane-wave PAW DFT code. Each is under its method's name: the screened hybrid HSE06; DD-r²SCAN, which is r²SCAN with a share of 1/ε∞ = 0.151 of unscreened exact exchange; the middle-range hybrid HISS; or plain r²SCAN, whose gap is too narrow. The cell has 160 sites, on r²SCAN's lattice, with a shifted 2×2×2 k-mesh and smooth cutoffs centred on 390 eV (HSE06, DD-r²SCAN, HISS and r²SCAN). Each charge's start came from a search of many sites, shapes and spins in r²SCAN and HSE06, on an earlier build. HSE06 relaxed those starts. To find two states that a downhill path joins, one charge's structure is then given the other charge and relaxed. Each method relaxed both states at those spins, and followed each along the line through the minima, with closed shells kept unpolarised. Lower electronic states were searched for at both minima's structures, and not at the other points. The points take a looser SCF tolerance than the default, which moved a test's energy by under 0.2 meV. Where the carrier leaves its orbital on the defect, the difference of the two curves is extended as a straight line. Levels have Kumagai and Oba's correction (Phys. Rev. B 89, 195205), and count from that method's own band edges. The ions beyond the cell are added, as a second vibration that a point charge displaces, to the relaxation energies, Huang–Rhys factors, light, barriers and cross-sections. Cross-sections follow Alkauskas, Yan and Van de Walle (Phys. Rev. B 90, 075202), on each method's anharmonic curves. All take HSE06's electron–phonon coupling with the bands within 26 meV of the edge, uncorrected for the cell's charge, and a point charge's Sommerfeld factor at HSE06's harmonic mean mass. That analysis is by our own code. There is no spin–orbit coupling, dispersion term, vibrational entropy or narrowing of the gap by vibrations.", "lab_check": {"result": "This kind missed most of the marks that were set before it was compared with measurements. Only its levels passed. The figures are HSE06's, mostly for Si, Ge and GaN, and no gate oxide or silicon nitride was checked.", "levels": "Passed in HSE06 and DD-r²SCAN, and missed in the other two. 55 of 57 were found, and missed by 0.13 eV on average (10% of the gap), and by up to 0.67. DD-r²SCAN's missed by 0.13, HISS's by 0.18 and r²SCAN's by 0.28. Differences within a host missed by 0.14 eV, which is 90% of their mean size, though those over 0.2 eV had the right sign in 93% of pairs. The only three in oxides (Ga₂O₃ and ZnO) were all about 0.4 eV too shallow (34 to 71% of their depth). HSE06's gaps of GaN and AlN are 8% too narrow, and the other hybrids' 5 to 16% too wide. Oxides' gaps may be further off.", "relaxation_energies": "Missed. 20 were too large by 0.17 eV on average (53% of the measured mean), as an offset and not a factor, and the other hybrids' were larger still. In GaN about 0.07 eV of that comes from how the measured ones are defined. Changes within a host were good to 28%, and those over 0.1 eV had the right sign in 96% of pairs. Ten phonon energies were 37% too low, largely as they leave out the ions beyond the cell.", "light": "Missed. All 16 energies were too low, by 0.45 eV on average (17%; DD-r²SCAN's missed by 12% and HISS's by 11%) and by up to 1.3 in ZnO, though changes over 0.2 eV within a host all had the right sign. Ten widths in GaN were within 11% on average, but their order was unreliable.", "cross_sections": "Missed badly. 30 of 44 got a value. The 16 that release under three times their relaxation energy were off by a median factor of 10, and by up to 10⁵. The other 14 were off by a median factor of about 6,000, and by up to 10¹⁰ or more, nearly all too low, as were all 7 at attractive centres.", "barriers": "Missed. The cross-sections' own had a value for only 11, which missed by 0.02 eV on average, or as much as their size. Of the 16 classical barriers on the curves, 8 were under 0.1 eV, and the rest were 0.12 to 2.3 eV. So a high barrier or a small cross-section here doesn't show that the real capture is slow."}, "known_error": "A random sample, of 69 levels of 25 defects, was repeated in HSE06 in a cell about twice as large, at one k-point. In gaps over 2 eV the levels moved by 0.3% of the gap on average, the relaxation energies by 1.5% of their mean and the barriers by 5% of theirs. In narrower gaps those were 1.3%, 7% and 27%, the last mostly in a few cases. Cross-sections typically moved under twofold, but at worst by over 10⁵ (in Ge). By the later, fuller set of those repeats, about one in nine distances between the minima, and one in seven Huang–Rhys factors, moved by 10% or more. Searching 26 crossings in all coordinates changed their barriers by about 20% of their mean, and lowered 5 by over 0.1 eV. In a small cell, VASP's HSE06 repeated 172 sums of the two relaxation energies to 0.3% of their mean in the wider gaps, and to 0.5% in the narrower. In one more it ended in another electronic state, and was 55% higher. A barrier that rests on an extended curve is rough. Searching 61 defects again, with three times the random moves, found a lower state at 7 of their 183 stable charges (4%).", "definitions": "Q is the mass-weighted distance along the straight line from the higher charge's minimum (x = 0) to the lower's (x = 1). A charge's relaxation energy is its energy at the other's structure above its own minimum. Its phonon energy is from the cell's curvature along Q about that minimum, and its Huang–Rhys factor counts the phonons in its relaxation. A barrier on the curves is the least classical energy at which the two states meet, with the carrier at its band's edge. Tunnelling or a crossing off the line can make a real activation energy far lower, and a repulsive centre's field adds to it. Marcus's is (released − λ)²/4λ, for the mean relaxation energy λ, where the two are within twofold. A capture is inverted if it releases more than the final charge's relaxation energy. Light's energies are vertical ones, between the level and that band's edge. They're given where they lie in the gap and both charges keep the carrier on the defect, and don't show that it glows. A width is at half height, for a Gaussian. It takes one vibration along the line for all those in the cell, and so is narrower than they would give wherever soft and stiff ones both take part. A cross-section is for direct capture by many phonons alone, into one final structure, and is the coefficient over √(3kT/m), with the density-of-states mass. It leaves out capture through excited or hydrogen-like states, other vibrations, Auger capture and light, so a real one can be far larger. The carrier is taken to be in its band, though many oxides trap holes by themselves. A host's atom between the sites, with an empty site beside it, has sometimes just swung aside by about 1 Å, with its bonds whole. A small v is a vacancy.", "band_gap_eV": {"HSE06": 3.14, "DD-r²SCAN": 3.5, "HISS": 3.68, "r²SCAN": 2.61}, "level_above_valence_band_eV": {"HSE06": 2.8, "DD-r²SCAN": 3.01, "HISS": 3.24, "r²SCAN": 2.42}, "distance_between_the_minima_u½Å": {"HSE06": 1.97, "DD-r²SCAN": 2.03, "HISS": 2.15, "r²SCAN": 1.91}, "longest_move_of_an_atom_Å": {"HSE06": 0.24, "DD-r²SCAN": 0.25, "HISS": 0.27, "r²SCAN": 0.24}, "part_of_each_relaxation_energy_from_ions_beyond_the_cell_eV": 0.09, "states": [{"charge": -1, "net_spin_μB": 1, "structure_in_HSE06": "A 4-fold site of C is empty. A 4-fold site of C is empty. The two empty sites are 3.08 Å apart. Of the host's other atoms, these have drawn together: Si–Si from 3.08 to 2.34 Å, Si–Si from 3.08 to 2.45 Å and Si–Si from 3.08 to 2.44 Å.", "relaxation_energy_eV": {"HSE06": 0.45, "DD-r²SCAN": 0.48, "HISS": 0.54, "r²SCAN": 0.41}, "phonon_energy_meV": {"HSE06": 26, "DD-r²SCAN": 27, "HISS": 28, "r²SCAN": 25}, "Huang_Rhys_factor": {"HSE06": 14.0, "DD-r²SCAN": 15.0, "HISS": 17.0, "r²SCAN": 14.0}}, {"charge": -2, "net_spin_μB": 0, "structure_in_HSE06": "A 4-fold site of C is empty. A 4-fold site of C is empty. The two empty sites are 3.08 Å apart. Of the host's other atoms, these have drawn together: Si–Si from 3.08 to 2.34 Å, Si–Si from 3.08 to 2.44 Å and Si–Si from 3.08 to 2.44 Å.", "relaxation_energy_eV": {"HSE06": 0.4, "DD-r²SCAN": 0.42, "HISS": 0.46, "r²SCAN": 0.36}, "phonon_energy_meV": {"HSE06": 34, "DD-r²SCAN": 34, "HISS": 35, "r²SCAN": 32}, "Huang_Rhys_factor": {"HSE06": 9.8, "DD-r²SCAN": 10.0, "HISS": 11.0, "r²SCAN": 9.2}}], "electron_capture": {"reaction": "v_C–v_C(-1) + e⁻ → v_C–v_C(-2)", "centre": "repulsive", "energy_released_eV": {"HSE06": 0.34, "DD-r²SCAN": 0.49, "HISS": 0.45, "r²SCAN": 0.19}, "barrier_on_the_curves_eV": {"HSE06": 0.0, "DD-r²SCAN": 0.01, "HISS": 0.0, "r²SCAN": 0.03}, "Marcus's_barrier_eV": {"HSE06": 0.0, "DD-r²SCAN": 0.0, "HISS": 0.0, "r²SCAN": 0.02}, "emitted_light_eV": {"DD-r²SCAN": 0.08}, "absorbed_light_that_frees_the_carrier_eV": {"HSE06": 0.79, "DD-r²SCAN": 0.97, "HISS": 0.98, "r²SCAN": 0.6}, "direct_multiphonon_cross_section_at_300_K_cm²": {"HSE06": 1e-16, "DD-r²SCAN": 7.9e-17, "HISS": 1.2e-16, "r²SCAN": 2.8e-17}, "its_range_among_the_hybrids_in_decades": 0.2, "in_HSE06": {"coupling_eV_per_u½Å": 0.026, "coupling_taken_at": "v_C–v_C(-2)", "Sommerfeld_factor_at_300_K": 0.014, "coefficient_at_300_K_cm³_per_s": 2e-09, "cross_section_cm²": {"150 K": 3.2e-17, "450 K": 1.5e-16}, "its_activation_energy_near_300_K_eV": 0.03}}, "hole_capture": {"reaction": "v_C–v_C(-2) + h⁺ → v_C–v_C(-1)", "centre": "attractive", "energy_released_eV": {"HSE06": 2.8, "DD-r²SCAN": 3.01, "HISS": 3.24, "r²SCAN": 2.42}, "barrier_rests_on_an_extended_curve_in": "HSE06, DD-r²SCAN, HISS and r²SCAN", "barrier_on_the_curves_eV": {"HSE06": "over 2.5", "DD-r²SCAN": "over 2.5", "HISS": "over 2.5", "r²SCAN": "over 2.5"}, "Marcus's_barrier_eV": {"HSE06": "over 2.5", "DD-r²SCAN": "over 2.5", "HISS": "over 2.5", "r²SCAN": "over 2.5"}, "emitted_light_eV": {"HSE06": 2.35, "DD-r²SCAN": 2.53, "HISS": 2.7, "r²SCAN": 2.0}, "its_width_at_0_K_eV": {"HSE06": 0.35, "DD-r²SCAN": 0.35, "HISS": 0.37, "r²SCAN": 0.34}, "absorbed_light_that_frees_the_carrier_eV": {"DD-r²SCAN": 3.42}, "doubts_on_the_cross_section": "In HSE06 the capture releases over three times its relaxation energy, where one vibration gives far too little, and other routes usually take over. An attractive centre often captures much faster through its hydrogen-like states.", "direct_multiphonon_cross_section_at_300_K_cm²": {"HSE06": "under 1e-24", "DD-r²SCAN": "under 1e-24", "HISS": "under 1e-24", "r²SCAN": "under 1e-24"}, "in_HSE06": {"coupling_eV_per_u½Å": 0.013, "coupling_taken_at": "v_C–v_C(-1)", "Sommerfeld_factor_at_300_K": 27.0}}, "agreement_between_methods": {"the_level_lies": {"in the gap's upper half": "HSE06, DD-r²SCAN, HISS and r²SCAN"}, "the_lower_barrier_on_the_curves_is": {"the electron's": "HSE06, DD-r²SCAN, HISS and r²SCAN"}, "the_electron's_capture_is": {"not inverted": "HSE06, HISS and r²SCAN", "inverted": "DD-r²SCAN"}, "the_hole's_capture_is": {"inverted": "HSE06, DD-r²SCAN, HISS and r²SCAN"}, "range_of_λ_among_the_hybrids_as_percent_of_its_mean": 17}, "atoms_in_HSE06": {"orbital_that_takes_the_carrier": "By Löwdin's projections at x = 0.5 and one k-point, which can make like atoms differ, it has 32% on Si7 (mostly p), 14% on Si3 (mostly p) and 6% on Si2 (mostly p), and 7% on the half of the atoms that is furthest from the defect.", "bonds_and_near_distances_that_change_most_Å_from_-1_to_-2": ["Si7–Si2 3.068 → 2.678", "Si3–Si2 2.819 → 2.677", "Si2–Si1 3.273 → 3.163", "Si2–C6 1.876 → 1.985", "Si7–C4 1.885 → 1.964", "Si2–C2 1.946 → 2.013", "Si1–C1 2.162 → 2.213", "Si2–C5 1.889 → 1.927", "Si3–C3 1.887 → 1.921"], "shortest_distances_between_a_vacancy's_neighbours_Å": ["Si–Si 2.34 → 2.34 (3.08 in the perfect crystal)", "Si–Si 2.44 → 2.44 (3.08 in the perfect crystal)", "Si–Si 2.45 → 2.44 (3.08 in the perfect crystal)", "Si–Si 2.82 → 2.68 (3.08 in the perfect crystal)", "Si–Si 3.07 → 2.68 (3.08 in the perfect crystal)", "Si–Si 3.11 → 3.16 (3.08 in the perfect crystal)"], "columns": "atom | place at x = 0, in Å from the defect's middle | move to x = 1, in Å | moments at x = 0 and 1, in μB | Bader charges likewise", "nearest_atoms": ["Si1 | -0.14 0.96 0.41 | 0.00 -0.01 -0.03 | 0.03 0.00 | 1.24 1.20", "Si2 | 0.73 -2.19 0.50 | -0.24 0.05 -0.03 | 0.08 0.00 | 2.12 1.99", "Si3 | -0.66 -1.37 -1.82 | 0.07 0.04 -0.02 | 0.10 0.00 | 2.14 1.93", "Si4 | 2.21 0.38 0.72 | -0.01 -0.01 -0.01 | 0.02 0.00 | 1.89 1.91", "Si5 | 0.64 1.29 -1.89 | 0.02 0.01 -0.02 | 0.02 0.00 | 1.91 1.89", "Si6 | 0.68 3.13 0.70 | 0.00 -0.01 -0.01 | 0.00 0.00 | 1.81 1.79", "Si7 | -2.33 -2.27 0.64 | 0.16 -0.02 0.08 | 0.32 0.00 | 2.08 1.85", "C1 | -0.69 0.49 2.45 | -0.01 -0.01 0.02 | 0.00 0.00 | -2.70 -2.68", "C2 | 0.74 -2.20 2.44 | -0.01 0.00 0.03 | 0.00 0.00 | -2.79 -2.79", "C3 | -0.77 -3.13 -2.49 | 0.00 0.01 -0.02 | 0.01 0.00 | -2.85 -2.85", "C4 | -3.84 -1.33 0.00 | 0.09 -0.02 0.02 | 0.03 0.00 | -2.85 -2.81", "C5 | 0.75 -4.01 -0.02 | -0.03 0.01 -0.01 | 0.00 0.00 | -2.85 -2.84", "C6 | 2.33 -1.36 -0.02 | -0.07 -0.01 0.01 | 0.03 0.00 | -2.87 -2.83"]}, "curves_in_HSE06": {"columns": "x | Q in u½Å | the cell's energy in eV above its own minimum, of v_C–v_C(-1) | of v_C–v_C(-2). Brackets mark a point that the curve leaves out, as one charge's electrons are changing their state there or before it, and a dash one that wasn't obtained.", "points": ["-2.22 | -4.37 | 2.598 | (3.197)", "-1.68 | -3.32 | 1.409 | (1.960)", "-1.19 | -2.35 | 0.645 | 1.154", "-0.67 | -1.33 | 0.177 | 0.640", "0.00 | 0.00 | 0.000 | 0.307", "0.25 | 0.49 | 0.020 | 0.203", "0.50 | 0.99 | 0.080 | 0.105", "0.75 | 1.48 | 0.190 | 0.030", "1.00 | 1.97 | 0.362 | 0.000", "1.56 | 3.08 | 1.029 | 0.207", "1.93 | 3.80 | (1.524) | 0.641", "2.30 | 4.54 | – | 1.443", "2.66 | 5.25 | – | 2.651"]}, "host_crystal": {"primitive_cell_Å": ["3.0779 0.0000 0.0000", "-1.5390 2.6655 0.0000", "0.0000 0.0000 10.0772"], "supercell_matrix": [[0, 4, 0], [2, -1, -1], [-5, -2, 0]], "nearest_image_Å": 12.3, "means_over_directions_in_r²SCAN": {"optical_permittivity": 6.64, "static_permittivity": 10.0, "mean_longitudinal_optical_phonon_meV": 121}, "masses_of_one_band_and_valley_in_HSE06": {"electron": {"density_of_states": 0.35, "harmonic_mean": 0.34}, "hole": {"density_of_states": 1.6, "harmonic_mean": 0.68}}}, "run_times": ["HSE06 relaxation and search for lower electronic states in our DFT code, 3 runs (158 atoms): 24 to 41 s each on one H200.", "HSE06 in our DFT code: both charges' relaxations, the points of both curves, and the searches for lower electronic states (158 atoms): 152 s on one H200.", "HSE06 relaxation of the perfect supercell, and band edges in the primitive cell, in our DFT code (160 atoms): 12 s on one H200.", "HSE06 electron–phonon couplings with the band edges in our DFT code (158 atoms): 103 s on one H200.", "DD-r²SCAN in our DFT code: both charges' relaxations, the points of both curves, and the searches for lower electronic states (158 atoms): 228 s on one H200.", "DD-r²SCAN relaxation of the perfect supercell, and band edges in the primitive cell, in our DFT code (160 atoms): 15 s on one H100.", "HISS in our DFT code: both charges' relaxations, the points of both curves, and the searches for lower electronic states (158 atoms): 206 s on one H200.", "HISS relaxation of the perfect supercell, and band edges in the primitive cell, in our DFT code (160 atoms): 33 s on one H200.", "r²SCAN in our DFT code: both charges' relaxations, the points of both curves, and the searches for lower electronic states (158 atoms): 487 s on 32 vCPUs (AMD EPYC).", "r²SCAN relaxation of the perfect supercell, and band edges in the primitive cell, in our DFT code (160 atoms): 17 s on 32 vCPUs (AMD EPYC)."]}